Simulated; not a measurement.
{"formula": "MoSe2", "space_group": "R3m", "property": "point defect", "of": {"defect": "Mo on Se's site", "site": ["Se", "3a", 0, 0, 0.4178]}, "method": {"name": "HSE06 supercell at one k-point, with the atoms held where r²SCAN+rVV10 left them after a search in PBEsol, and corrected for its size", "program": "VASP 6.6.1, with our DFT code for the band gap and the permittivities, our DFT code for the step to the valence-band top, and pydefect 0.10.1 for the correction", "known_error": "This sort of defect wasn't checked systematically, but donors' levels deeper than 0.1 eV were 0.3 eV from measured ones on average, and anion vacancies' 0.5 eV. Any check of this hybrid's levels against measurement, here or in the notes, used r²SCAN's step from the supercell's highest filled level to the valence-band top. None was repeated with the hybrid's own step, which is used here. That step is calculated in our DFT code, and is taken to be the same in VASP."}, "notes": ["Charges from +2 to −4 were calculated, in a supercell of 48 atoms whose images lie 10.1 Å apart. There, at one mean-value k-point, away from Γ, VASP relaxed 30 defect structures with PBEsol, and then, with r²SCAN+rVV10, the best at each charge that the defect held. A relaxation stops, often at its first step in the second functional, once it is predicted to gain under 4 meV more in the first or 8 meV in the second, and that gain is counted. One that runs out of steps may have up to 50 meV left. The size correction (after Kumagai and Oba) uses a static permittivity of 6.9 to 16.4 by axis. Of two sites it is on the one that is lowest at a charge of 0, by 0.07 eV in PBEsol. Its other charges were started only there, and on another site its levels may differ.", "Where Mo has a partly filled d or f shell, its levels are less sure, since its structures and spins are r²SCAN's, and a hybrid too can misplace such a shell.", "Each charge's spin was chosen in PBEsol, at a k-point that splits degenerate levels, so a higher one may be the true one. An electron that might trap itself beside it wasn't sought. Only the nearest neighbours are listed, so longer bonds may be left out."], "caution": "Some of these results are doubtful; see the notes after them.", "values": {"host_band_gap_eV": 1.41, "stable_charges": [1, 0, -1], "transition_levels": [{"charges": "+1/0", "above_valence_band_eV": 0.1, "below_conduction_band_eV": 1.31}, {"charges": "0/-1", "above_valence_band_eV": 0.64, "below_conduction_band_eV": 0.77}]}, "structure": {"cell": {"a": 3.308, "c": 19.602}, "sites": [["Mo", "3a", 0, 0, 0], ["Se", "3a", 0, 0, 0.2489], ["Se", "3a", 0, 0, 0.4178]], "relaxed_in": "r²SCAN+rVV10", "starting_structure": "a calculated one from the Open Quantum Materials Database"}, "ground_state": {"method": "r²SCAN+rVV10", "program": "our DFT code", "energy_above_hull_meV_per_atom": 0, "magnetic_order": "none"}, "notes_on_the_results": {"notes": ["VASP then ran HSE06 on four of the defect's structures and on the perfect cell, with the atoms held. Those are the states that were stable in r²SCAN or might become so, and the hybrid hasn't tested any other charge. The valence-band top is the perfect cell's highest level, moved by HSE06's own step from its k-point to the true top, and the gap of 1.4 eV is HSE06's by our DFT code. The step from the perfect cell's highest filled level to the valence-band top is 0.47 eV, by two HSE06 runs in our DFT code on r²SCAN+rVV10's structures: the perfect supercell at its one k-point, and the crystal's own cell on a k-mesh. Having only one k-point shifts that level, usually downwards through the exact exchange, and counting the step from it cancels that error.", "As the Fermi level rises through the gap, the defect's charge goes from +1 to 0, then −1. (+1/0) lies 0.10 eV above the valence-band top and 1.31 eV below the conduction-band bottom. (0/−1) lies 0.64 eV above the valence-band top and 0.77 eV below the conduction-band bottom.", "Counting from the valence-band top, the study from r²SCAN+rVV10's energies, in the same gap, has (+1/0) at 0.25 eV; (0/−1) at 0.68 eV.", "At a charge of 0, with two unpaired electrons and 53% of the atoms' spin on one Mo, it has 3 Mo at 2.66 to 2.69 Å and 6 Se at 3.19 to 3.25 Å, where Se had 3 Mo at 2.53 Å and 6 Se at 3.31 Å. At a charge of −1, with three unpaired electrons and 55% of the atoms' spin on one Mo, it has 3 Mo at 2.76 Å and 6 Se at 3.20 to 3.26 Å, where Se had 3 Mo at 2.53 Å and 6 Se at 3.31 Å, and lies 0.3 Å off the site. At a charge of +1, with one unpaired electron and 55% of the atoms' spin on one Mo, it has 3 Mo at 2.58 to 2.61 Å, where Se had 3 Mo at 2.53 Å.", "The level (+1/0) lies so near the valence-band top that the charge +1 may not be stable.", "The remaining notes are on the crystal's structure and ground state.", "At its size, the gap in r²SCAN+rVV10 is typically 20 to 40% too narrow, by our tests, and can be under half the real one."]}, "run_times": {"this_property": ["Our DFT code, r²SCAN single point, 2 runs (3 atoms): 2 s (196 k-points) and 3 s (722 k-points) on 4 vCPUs (AMD EPYC).", "Our DFT code, r²SCAN single point with band energies, 4 runs (3 atoms): from 3 s (196 k-points, bands at 19 k-points) to 4 s (432 k-points, bands at 4 k-points) on 4 vCPUs (AMD EPYC), summing to 14 s.", "Our DFT code, HSE06 single point with band energies (3 atoms, 256 k-points, bands at 4 k-points): 20 s on 16 vCPUs (AMD EPYC).", "Our DFT code, r²SCAN DFPT Γ-point phonons, permittivity and Born charges with their ground state (3 atoms, 256 k-points, 256-point k-mesh for the density and further k-points of its own for the field's response): 13 s on 4 vCPUs (AMD EPYC).", "pydefect, finite-size charge corrections, 34 runs: 2 to 4 s each on 4 vCPUs (AMD EPYC), summing to 83 s.", "Our DFT code, HSE06 single point of the perfect supercell for the step to the valence-band top (48 atoms, 1 k-point): 12 s on 16 vCPUs (Intel Xeon).", "Our DFT code, HSE06 single point with band edges for the step to the valence-band top (3 atoms, 324 k-points): 8 s on 16 vCPUs (Intel Xeon).", "Its runs, timed or not, include those on the perfect crystal, and the semilocal search for the defect's structures."]}}